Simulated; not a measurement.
{"formula": "Ti3Ta", "space_group": "Pmm2", "property": "plasma frequency and Fermi velocity", "method": {"name": "r²SCAN", "program": "The DFT code and BoltzTraP2 26.3.1", "known_error": "In our tests on 28 metals, its plasma frequencies missed the measured ones by 13% in the median and were mostly too high, most of all in the magnets Fe and FeSn, at 1.7 and 2.6 times the measured."}, "notes": ["BoltzTraP2 interpolated the bands from 1176 irreducible k-points. The sums over the Fermi surface are at 300 K, without spin–orbit coupling. The plasma frequency is Drude's, unscreened. All electrons are taken to have one mean free path λ, which isn't calculated. Correlations that make electrons heavier are left out.", "These are the figures of the magnetic order that is given, and can change much with that order."], "caution": "The crystal's structure or ground state is in some doubt; see the notes after the results.", "values": {"plasma_frequency_eV": 3.97, "rms_fermi_velocity_1e5_m_per_s": 3.03, "resistivity_times_mean_free_path_1e-16_ohm_m2": 10.3, "lowest_plasma_frequency_eV": 3.34, "highest_plasma_frequency_eV": 4.47, "resistivity_times_mean_free_path_along_best_axis_1e-16_ohm_m2": 8.07, "resistivity_times_mean_free_path_along_worst_axis_1e-16_ohm_m2": 13.6, "spin_polarisation_of_current_percent": 6}, "structure": {"cell": {"a": 2.793, "b": 4.736, "c": 5.314}, "sites": [["Ti", "1a", 0, 0, 0], ["Ti", "1b", 0, 0.5, 0.2749], ["Ti", "1c", 0.5, 0, 0.5073], ["Ta", "1d", 0.5, 0.5, 0.7774]], "relaxed_in": "r²SCAN", "starting_structure": "a calculated one from the Alexandria database"}, "ground_state": {"method": "r²SCAN", "program": "dft", "energy_above_hull_meV_per_atom": 80, "magnetic_order": "ferrimagnetic", "kind_of_order_is_decided_in_this_method": false}, "notes_on_the_results": {"notes": ["The plasma frequency is 4.47 eV along c, 4.03 along a and 3.34 along b, with a root mean square of 3.97.", "The resistivity times λ is 8.07 × 10⁻¹⁶ Ω m² along c, 10.6 along a and 13.6 along b, with a harmonic mean of 10.3.", "The mean plasma frequency is 2.89 eV for the majority spin and 2.72 eV for the minority spin, which add in squares. In these sums the two spins have 0.58 and 0.58 states per eV and atom, with root-mean-square velocities of 3.12 and 2.93 × 10⁵ m/s. With one relaxation time, the current's spin polarisation is 6%, in favour of the majority spin.", "The remaining notes are on the crystal's structure and ground state.", "The magnetic order is undecided, since the lowest states are too close to rank with confidence. DFT often gives a metal weak moments that the real one lacks, so this one's may not be real."]}, "run_times": {"this_property": ["r²SCAN single point with band energies, 5 runs (4 atoms, 2,880 k-points, spin-polarised): from 28 s (bands at 184 k-points) to 41 s (bands at 1,176 k-points) on 16 vCPUs (Intel Xeon), summing to 2.9 min.", "BoltzTraP2, band interpolation and Boltzmann transport, 3 runs (4 atoms): from 5 s (11 bands, 184 irreducible k-points) to 12 s (12 bands, 1,176 irreducible k-points) on 4 vCPUs (AMD EPYC), summing to 23 s.", "Together these used 48 vCPU-minutes."]}}